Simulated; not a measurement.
{"material": "amorphous SiO₂/largely crystalline HfO₂ with an oxide layer of 75% Ca and 25% Zr", "family": "dipole layers between amorphous silica and largely crystalline hafnia", "design": {"dopant": "Ca", "codopant": "Zr", "share": 25}, "added_cations_1e14_per_cm2": {"Ca": 5.44, "Zr": 1.81}, "method": "Learned potentials made this structure. NEP89 quenched the two films, and PET-MAD relaxed them, and then, with every mass set to 25 u, melted the middle of the stack at 5000 K, held it at 3200 K for 4.5 ps, cooled it to 1400 K in 9 ps and then to 100 K, and relaxed it. r²SCAN at 500 eV (PAW, Γ point, dipole correction) then relaxed it for up to 12 steps, towards 0.12 eV/Å. Atoms tagged 0 stayed where the potentials put them, and those tagged 2 moved as one body. The undoped stacks' and crystalline oxides' values were calculated beforehand in the DFT code, with the same PAW files. A threshold shift is the vacuum step of a blank, which is the same stack with a layer of HfO₂, less this stack's.", "check_against_measurements": "This method missed its check: for six elements, differences between mean shifts were 0.32 V off, where 0.25 was allowed and predicting no change gives 0.44. That supports a large change's direction, and not its size. The other quantities are unchecked. No measured shift was compared for Ca. No measured shift was compared for Zr.", "limits": "There is no silicon channel, gate metal or fixed charge, and the layer was put at the interface by hand. The potentials have no explicit long-range electrostatics. PET-MAD's energies favour large dipoles more than r²SCAN's do, so it probably exaggerates differences between layers. The slab's free faces can set its gap. The melt's height is fixed by an assumed volume for each oxide, which the added thickness mostly repeats.", "note": "This is one small glass. Its step scatters from glass to glass by 0.6 to 1.2 V, depending on the layer, so only the mean of many is a prediction. A state's shares are as the DFT code divides it among the atoms, and another division would give other shares.", "zero_of_the_shifts": "The blank only adds HfO₂ to HfO₂, which should shift nothing, yet its vacuum step lies 0.26 ± 0.05 V from that of the stack with no layer, for an unknown cause. So the zero of these shifts is unsure by about that much, and those from the blank were mostly more negative than the measured ones.", "threshold_shift_of_all_cells_V": {"mean": -0.646, "standard_error": 0.07, "cells": 127, "mean_from_the_stack_with_no_layer": -0.382}, "r2SCAN": {"vacuum_step_hafnia_less_silica_eV": -0.92, "slab_gap_eV": 4.382, "highest_filled_state_shares": {"O": 0.96, "Si": 0.0, "Hf": 0.04, "Ca": 0.0, "Zr": 0.0}, "lowest_empty_state_shares": {"O": 0.58, "Si": 0.04, "Hf": 0.19, "Ca": 0.1, "Zr": 0.08}, "threshold_shift_V": -1.079, "largest_force_left_eV_per_angstrom": 0.095, "dopants": {"Ca": {"effective_coordination_number": 4.87, "oxygen_bond_angstrom": 2.326, "share_of_its_oxygens_on_Si": 0.3, "share_of_its_oxygens_on_Hf": 0.7}, "Zr": {"effective_coordination_number": 4.48, "oxygen_bond_angstrom": 2.03, "share_of_its_oxygens_on_Si": 0.11, "share_of_its_oxygens_on_Hf": 0.67}}, "Si_O_Si_bridges": 46, "oxygens_on_one_Si": 5, "O_O_bonds": 0}, "HSE06_on_that_structure": {"vacuum_step_hafnia_less_silica_eV": -0.993, "slab_gap_eV": 5.436}, "structure_from_the_learned_potentials": {"cell_angstrom": [10.5, 10.5, 29.0], "elements": "O O O O Si O O Si O O O Si O O Si O O Si O O O O O O O O O O Si O Si O Si O O Si O Si O O O O Si O Si O O Si O O Si Si Si O O Si O O O O O Si Si O Si Si O Si Si Si O O O O O O O O O O O Hf Hf O Hf Hf O O O O O O O O O O O O O Hf O Hf O Hf O O O Hf O O O O Hf O O O O O Hf O Hf O Hf Hf Hf Hf Hf Hf Hf Hf O O O Hf Hf O O Hf O O O Hf O Hf Ca O O O Zr O Ca Ca O Ca Ca Zr O Ca O O O O", "tags": "101111010100111100110011010010011000100010010101010101110000000101001001112111112221212111222121222222121211122211112212112111112122122222221112111111111111111111", "positions_angstrom": [[1.126, 2.014, 9.976], [8.316, 8.392, 5.607], [5.06, 3.95, 11.876], [1.367, 0.458, 12.14], [1.442, 1.985, 11.565], [9.03, 4.9, 12.532], [6.318, 6.711, 5.428], [4.497, 2.409, 11.838], [1.421, 1.264, 5.682], [5.138, 1.489, 10.528], [6.534, 1.057, 6.107], [5.37, 5.598, 6.12], [5.126, 9.211, 10.498], [4.488, 5.107, 9.682], [9.196, 8.808, 11.616], [0.338, 2.972, 12.221], [9.181, 1.003, 5.748], [1.27, 0.757, 8.979], [8.794, 10.016, 12.671], [8.191, 2.382, 12.161], [0.269, 9.429, 5.883], [5.67, 9.144, 5.915], [8.468, 7.491, 12.3], [3.415, 7.44, 9.387], [2.613, 5.385, 7.723], [6.851, 5.639, 11.116], [7.86, 4.992, 8.284], [8.038, 2.604, 7.465], [5.263, 5.338, 11.09], [3.978, 0.631, 5.883], [2.709, 4.539, 6.339], [9.203, 6.222, 10.188], [4.004, 8.022, 10.804], [3.137, 3.019, 6.636], [5.168, 0.045, 8.18], [8.206, 8.943, 8.507], [0.88, 9.85, 9.697], [0.126, 0.5, 6.266], [1.202, 4.577, 5.747], [2.591, 0.856, 8.052], [2.9, 2.621, 11.818], [9.595, 8.329, 7.929], [6.825, 8.054, 6.19], [4.62, 6.763, 11.67], [2.78, 1.459, 6.551], [3.042, 0.051, 10.267], [8.992, 4.563, 5.945], [8.337, 6.07, 11.556], [10.44, 6.802, 5.954], [5.051, 1.62, 13.099], [10.389, 5.257, 6.428], [1.579, 9.627, 11.168], [3.793, 6.082, 8.564], [0.284, 8.647, 11.683], [9.342, 3.703, 10.151], [8.878, 0.078, 14.257], [3.939, 5.173, 5.451], [8.042, 10.459, 7.942], [7.034, 8.044, 7.819], [0.086, 0.824, 7.878], [4.993, 6.322, 7.521], [9.786, 8.22, 6.313], [7.77, 4.099, 6.935], [8.385, 9.061, 10.17], [9.235, 4.966, 9.154], [4.552, 0.122, 9.738], [6.305, 4.276, 6.276], [5.329, 0.082, 6.558], [9.327, 3.366, 11.756], [7.97, 1.132, 6.83], [10.423, 5.112, 8.062], [2.79, 8.578, 11.759], [7.008, 5.407, 14.673], [9.645, 3.288, 19.933], [5.69, 7.022, 23.517], [9.786, 7.083, 19.917], [4.496, 3.516, 19.864], [7.077, 5.303, 17.639], [6.988, 3.606, 19.676], [4.258, 8.89, 18.027], [8.453, 1.771, 21.755], [1.733, 8.768, 23.144], [4.319, 0.019, 22.044], [3.769, 10.347, 15.504], [9.566, 3.521, 22.044], [5.835, 5.256, 19.477], [5.731, 5.266, 21.561], [0.423, 4.175, 14.974], [9.275, 6.651, 16.078], [7.19, 8.684, 18.033], [8.132, 7.017, 23.57], [2.88, 0.019, 23.568], [3.204, 5.269, 21.756], [4.419, 1.523, 17.796], [0.439, 7.021, 23.516], [1.623, 3.486, 19.323], [5.69, 3.518, 23.519], [0.482, 8.767, 21.559], [2.881, 3.518, 23.572], [1.732, 5.268, 23.144], [8.132, 0.018, 23.568], [6.985, 8.768, 23.145], [1.829, 8.665, 17.175], [1.733, 1.766, 23.144], [1.816, 7.162, 19.483], [0.481, 5.269, 21.558], [9.82, 0.002, 19.894], [0.625, 8.883, 19.411], [4.476, 7.037, 19.862], [3.203, 1.77, 21.755], [8.455, 8.768, 21.755], [8.452, 5.27, 21.754], [8.45, 6.978, 18.316], [7.039, 6.883, 19.759], [4.526, 5.459, 17.939], [9.842, 8.544, 17.876], [8.131, 3.52, 23.571], [5.731, 1.761, 21.562], [3.227, 7.095, 17.99], [0.48, 1.76, 21.56], [0.131, 2.438, 15.878], [7.187, 1.695, 18.056], [6.983, 1.767, 23.146], [5.737, 8.646, 19.415], [3.087, 0.062, 17.309], [0.746, 5.326, 19.33], [0.559, 1.759, 19.445], [8.408, 3.435, 18.264], [4.318, 3.52, 22.048], [5.685, 1.884, 19.39], [2.881, 7.018, 23.569], [5.731, 8.766, 21.561], [5.112, 0.013, 19.954], [9.569, 0.02, 22.042], [6.984, 5.268, 23.146], [3.203, 8.769, 21.754], [0.44, 3.521, 23.514], [4.318, 7.021, 22.045], [5.691, 0.02, 23.517], [0.44, 0.019, 23.516], [9.499, 9.461, 15.278], [0.21, 8.071, 15.98], [9.611, 5.186, 18.224], [9.569, 7.019, 22.042], [8.471, 10.427, 17.509], [1.796, 0.098, 19.102], [4.094, 6.833, 15.778], [1.866, 5.571, 17.48], [8.922, 5.046, 14.942], [9.874, 1.897, 17.753], [3.242, 3.496, 17.778], [6.879, 0.718, 12.153], [4.422, 3.878, 15.676], [2.313, 5.346, 15.162], [5.354, 1.548, 15.314], [5.533, 5.421, 16.043], [1.84, 1.751, 16.722], [3.338, 8.517, 14.358], [7.372, 0.468, 14.64], [8.706, 3.474, 16.124], [1.434, 7.36, 14.656], [9.953, 1.278, 14.485]]}, "structure_after_r2SCAN": {"cell_angstrom": [10.5, 10.5, 29.0], "elements": "O O O O Si O O Si O O O Si O O Si O O Si O O O O O O O O O O Si O Si O Si O O Si O Si O O O O Si O Si O O Si O O Si Si Si O O Si O O O O O Si Si O Si Si O Si Si Si O O O O O O O O O O O Hf Hf O Hf Hf O O O O O O O O O O O O O Hf O Hf O Hf O O O Hf O O O O Hf O O O O O Hf O Hf O Hf Hf Hf Hf Hf Hf Hf Hf O O O Hf Hf O O Hf O O O Hf O Hf Ca O O O Zr O Ca Ca O Ca Ca Zr O Ca O O O O", "tags": "101111010100111100110011010010011000100010010101010101110000000101001001112111112221212111222121222222121211122211112212112111112122122222221112111111111111111111", "positions_angstrom": [[1.137, 2.006, 9.976], [8.316, 8.392, 5.607], [4.932, 3.953, 11.89], [1.297, 0.383, 12.104], [1.372, 1.922, 11.576], [8.893, 4.751, 12.458], [6.318, 6.711, 5.428], [4.407, 2.396, 11.838], [1.421, 1.264, 5.682], [4.994, 1.536, 10.465], [6.534, 1.057, 6.107], [5.37, 5.598, 6.12], [5.079, 9.254, 10.518], [4.431, 5.088, 9.68], [9.115, 8.677, 11.549], [0.216, 2.866, 12.194], [9.181, 1.003, 5.748], [1.27, 0.757, 8.979], [8.633, 9.9, 12.504], [8.068, 2.261, 11.98], [0.269, 9.429, 5.883], [5.67, 9.144, 5.915], [8.401, 7.383, 12.286], [3.431, 7.461, 9.346], [2.613, 5.385, 7.723], [6.784, 5.578, 11.038], [7.86, 4.992, 8.284], [8.038, 2.604, 7.465], [5.193, 5.319, 11.09], [3.978, 0.631, 5.883], [2.709, 4.539, 6.339], [9.189, 6.184, 10.215], [3.979, 8.036, 10.775], [3.137, 3.019, 6.636], [5.168, 0.045, 8.18], [8.206, 8.943, 8.507], [0.807, 9.842, 9.662], [0.126, 0.5, 6.266], [1.202, 4.577, 5.747], [2.591, 0.856, 8.052], [2.802, 2.584, 11.916], [9.595, 8.329, 7.929], [6.825, 8.054, 6.19], [4.589, 6.773, 11.646], [2.78, 1.459, 6.551], [2.966, -0.005, 10.215], [8.992, 4.563, 5.945], [8.257, 5.976, 11.532], [10.44, 6.802, 5.954], [5.004, 1.542, 13.024], [10.389, 5.257, 6.428], [1.487, 9.564, 11.125], [3.793, 6.082, 8.564], [0.207, 8.564, 11.624], [9.336, 3.658, 10.084], [8.696, -0.157, 14.093], [3.939, 5.173, 5.451], [8.042, 10.459, 7.942], [7.034, 8.044, 7.819], [0.086, 0.824, 7.878], [4.993, 6.322, 7.521], [9.786, 8.22, 6.313], [7.77, 4.099, 6.935], [8.302, 8.964, 10.137], [9.235, 4.966, 9.154], [4.477, 0.138, 9.705], [6.305, 4.276, 6.276], [5.329, 0.082, 6.558], [9.226, 3.246, 11.657], [7.97, 1.132, 6.83], [10.423, 5.112, 8.062], [2.706, 8.516, 11.692], [6.681, 5.075, 14.348], [9.302, 2.883, 19.588], [5.334, 6.597, 23.159], [9.441, 6.635, 19.563], [4.144, 3.103, 19.503], [6.743, 4.88, 17.291], [6.638, 3.192, 19.344], [3.944, 8.471, 17.666], [8.096, 1.345, 21.396], [1.376, 8.342, 22.785], [3.963, -0.406, 21.686], [3.48, 10.012, 15.212], [9.21, 3.095, 21.686], [5.492, 4.846, 19.125], [5.374, 4.84, 21.203], [0.075, 3.888, 14.822], [8.874, 6.351, 15.787], [6.866, 8.288, 17.699], [7.776, 6.591, 23.211], [2.524, -0.407, 23.21], [2.847, 4.844, 21.397], [4.083, 1.138, 17.467], [0.083, 6.595, 23.157], [1.266, 3.087, 18.969], [5.334, 3.093, 23.16], [0.126, 8.341, 21.2], [2.524, 3.093, 23.213], [1.376, 4.843, 22.785], [7.775, -0.408, 23.209], [6.628, 8.342, 22.786], [1.538, 8.279, 16.799], [1.376, 1.341, 22.785], [1.47, 6.763, 19.137], [0.124, 4.844, 21.199], [9.461, -0.412, 19.536], [0.291, 8.48, 19.097], [4.127, 6.625, 19.509], [2.847, 1.344, 21.396], [8.098, 8.342, 21.396], [8.096, 4.844, 21.395], [8.111, 6.576, 17.971], [6.692, 6.466, 19.401], [4.186, 5.065, 17.589], [9.532, 8.131, 17.564], [7.775, 3.094, 23.213], [5.374, 1.335, 21.203], [2.89, 6.689, 17.657], [0.124, 1.334, 21.201], [-0.166, 2.131, 15.679], [6.811, 1.29, 17.684], [6.627, 1.341, 22.787], [5.398, 8.232, 19.063], [2.764, -0.334, 17.002], [0.387, 4.926, 18.977], [0.236, 1.348, 19.103], [8.05, 3.018, 17.944], [3.961, 3.094, 21.689], [5.338, 1.473, 19.052], [2.524, 6.593, 23.21], [5.375, 8.341, 21.203], [4.75, -0.405, 19.591], [9.213, -0.406, 21.684], [6.627, 4.843, 22.787], [2.847, 8.343, 21.396], [0.084, 3.095, 23.155], [3.962, 6.595, 21.686], [5.334, -0.406, 23.159], [0.083, -0.407, 23.157], [9.305, 9.172, 15.036], [-0.1, 7.677, 15.675], [9.28, 4.758, 17.835], [9.212, 6.594, 21.684], [8.155, 10.028, 17.214], [1.46, -0.331, 18.797], [3.748, 6.425, 15.43], [1.524, 5.18, 17.139], [8.572, 4.682, 14.749], [9.51, 1.481, 17.457], [2.906, 3.115, 17.455], [6.735, 0.591, 12.029], [4.111, 3.481, 15.366], [1.999, 4.951, 14.787], [5.146, 1.196, 15.226], [5.199, 5.034, 15.702], [1.5, 1.36, 16.513], [2.998, 8.154, 14.142], [7.198, 0.207, 14.502], [8.333, 3.037, 15.818], [1.083, 6.946, 14.33], [9.792, 1.01, 14.231]]}, "run_times": ["melt and quench of 2 cells with the learned potential PET-MAD, 64 runs (162 atoms): 1,955 to 5,903 s each on 4 vCPUs (AMD EPYC, Intel Xeon).", "r²SCAN relaxation, 127 runs (162 atoms): 81 to 926 s each on 16 vCPUs (AMD EPYC, Intel Xeon).", "HSE06 single point, 4 runs (162 atoms): 489 to 983 s each on 16 vCPUs (AMD EPYC, Intel Xeon)."]}